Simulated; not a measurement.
{"formula": "RbAgPuS3", "space_group": "Cmcm", "property": "orbital make-up of the electronic states", "method": {"name": "r²SCAN+rVV10, with Löwdin's projections of the states", "program": "our DFT code", "known_error": "In our tests on 61 crystals, our DFT code and VASP agreed within 0.05 eV on a centre and 1 point on a share nine times in ten, but another choice of orbitals often changes a share by 10 to 60% of itself, and typically moves a centre by 0.1 eV, or by 0.3 for an early metal's d and 0.7 for a metal's p."}, "notes": ["Our DFT code projects the states on free atoms' orbitals, made orthogonal by Löwdin's method, and our own script averages over energy, so counts and shares are approximate.", "A shell's centre is the mean energy of the middle 80% of its filled states, over all its element's atoms, and its marks are the means around their 10% and 90% points. Its count includes its share of the bonds, so a formally empty shell has one too.", "Energies are from the valence-band top, and states are counted down to −12 eV, or −17 for Rb 4p, Pu 6d and S 3p. A shell may have gaps between its marks, so its centre is a mean and needn't be a level. Weight in a distant band can pull a mark far out, and the centre too.", "In reality the 5f states of Pu are much changed by spin–orbit coupling and by correlation, which are left out, so their figures are only a rough guide.", "The shares of the highest filled and the lowest empty state are means over any states that are degenerate with them. Those within 0.3 eV can differ, since a flatter band nearby can outweigh that state.", "The rest of the states lies in shells that aren't named, such as most elements' outer s, or in no orbital, as between the atoms. Most metals' empty p shells aren't projected on, so their neighbours' counts and shares take in part of that weight.", "The d shell of Pu is wide enough to take in part of the neighbours' states, so its weight in the filled states can be too high.", "These states are calculated without spin–orbit coupling, which would split Rb 4p.", "The remaining notes are on the crystal's structure and ground state.", "A partly filled 5f shell has several states in r²SCAN, and a calculation can end in one that is up to 0.1 eV per atom above the lowest, with another gap and another ranking of the magnetic orders.", "r²SCAN puts the filled 5f levels of plutonium too high and the empty ones too low, so the real gap may be much wider than r²SCAN's.", "r²SCAN+rVV10 can choose the wrong magnetic order, or give one to a crystal that really has none."], "caution": "The crystal's structure or ground state is in some doubt; see the notes after the results.", "values": {"filled_shells": {"Rb 4p": {"electrons_per_atom": 6.0, "centre_eV": -10.62, "lower_mark_eV": -10.8, "upper_mark_eV": -10.5}, "Ag 4d": {"electrons_per_atom": 9.7, "centre_eV": -4.02, "lower_mark_eV": -4.8, "upper_mark_eV": -1.6}, "Pu 6d": {"electrons_per_atom": 2.5, "centre_eV": null, "lower_mark_eV": null, "upper_mark_eV": -1.6}, "Pu 5f": {"electrons_per_atom": 5.1, "centre_eV": -1.42, "lower_mark_eV": -2.4, "upper_mark_eV": -0.5}, "S 3p": {"electrons_per_atom": 4.6, "centre_eV": -2.39, "lower_mark_eV": -4.6, "upper_mark_eV": -0.8}}, "shares_within_0.3_eV_of_the_valence_band_top_percent": {"Pu 5f": 63, "S 3p": 28, "Ag 4d": 6, "Pu 6d": 1, "the rest": 2}, "shares_within_0.3_eV_of_the_conduction_band_bottom_percent": {"Pu 5f": 86, "S 3p": 9, "Ag 4d": 2, "Pu 6d": 1, "the rest": 2}, "shares_of_the_highest_filled_state_percent": {"Pu 5f": 72, "S 3p": 21, "Ag 4d": 6, "the rest": 1}, "shares_of_the_lowest_empty_state_percent": {"Pu 5f": 98, "the rest": 1}}, "structure": {"cell": {"a": 4.107, "b": 14.251, "c": 10.45}, "sites": [["Rb", "4c", 0, 0.2591, 0.25], ["Ag", "4c", 0, 0.5467, 0.25], ["Pu", "4a", 0, 0, 0], ["S", "4c", 0, 0.9414, 0.25], ["S", "8f", 0, 0.3775, 0.5381]], "relaxed_in": "r²SCAN+rVV10", "starting_structure": "a calculated one from the Open Quantum Materials Database"}, "ground_state": {"method": "r²SCAN+rVV10", "program": "our DFT code", "energy_above_hull_meV_per_atom": 0, "magnetic_order": "antiferromagnetic", "kind_of_order_is_decided_in_this_method": false}, "notes_on_the_results": {"notes": ["Part of Pu 6d lies far down, among the s bands, which pull its lower mark down to −12.4 eV, and can pull its centre too, which comes out at −4.71 eV, so neither is given as a value.", "The highest energy at which Rb 4p holds most of the states is −10.41 eV, and the next band begins 5.20 eV above that.", "The remaining notes are on the crystal's structure and ground state.", "The ground state's moments on plutonium are the spins alone, without the orbital moments that spin–orbit coupling brings. The real moments on plutonium, and their order, may be quite different, or they may vanish.", "The magnetic order is undecided, since the lowest states are too close to rank with confidence."]}, "run_times": {"this_property": ["Our DFT code, r²SCAN+rVV10 single point with density of states (24 atoms, 63 k-points, 336-point k-mesh for the density of states, spin-polarised): 5.1 min on 16 vCPUs (Intel Xeon)."]}}